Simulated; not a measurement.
{"formula": "RbYSe4", "space_group": "P4/nbm", "property": "spin–orbit splittings at the band edges", "method": {"name": "r²SCAN with spin–orbit coupling", "program": "dft", "known_error": "In our tests on 11 semiconductors with no atom heavier than tellurium, r²SCAN's split-off energies were typically 5% under the measured ones (in Carrier and Wei, arXiv:cond-mat/0403409), while its gaps are usually too narrow, and its spin splittings have had only one test against measurement (Sakano et al., arXiv:1205.3005)."}, "notes": ["The bands, and so the gap, were made self-consistent with spin–orbit coupling, with no atom moved.", "The crystal has an inversion, which with time reversal keeps every level twofold, so no band's spins are split.", "Coordinates of k are in the reciprocal axes of the conventional cell."], "caution": "The crystal's structure or ground state is in some doubt; see the notes after the results.", "values": {"r²SCAN_gap_without_the_coupling_eV": 0.78, "r²SCAN_gap_with_the_coupling_eV": 0.77, "valence_top_at": "Γ", "conduction_bottom_at": "near k = (0.28, 0.28, 0.01)", "valence_spin_splitting_meV": 0, "valence_spin_splitting_coefficient_α_eV_Å": 0, "conduction_spin_splitting_meV": 0, "conduction_spin_splitting_coefficient_α_eV_Å": 0}, "structure": {"origin_choice": 2, "cell": {"a": 6.258, "c": 8.495}, "sites": [["Rb", "2a", 0.25, 0.25, 0], ["Y", "2b", 0.25, 0.25, 0.5], ["Se", "8m", 0.1144, 0.8856, 0.2989]], "relaxed_in": "r²SCAN+rVV10", "starting_structure": "a calculated one, made by putting other elements into a structure from the Materials Project or the Crystallography Open Database and relaxing it with the learned potential PET-OMat"}, "ground_state": {"method": "r²SCAN+rVV10", "program": "dft", "energy_above_hull_meV_per_atom": 0, "magnetic_order": "none"}, "notes_on_the_results": {"notes": ["Without the coupling, neither edge is a threefold level that lies clear of the other bands, so no split-off energy is given.", "The remaining notes are on the crystal's structure and ground state.", "At its size, the gap in r²SCAN+rVV10 is typically 20 to 40% too narrow, by our tests, and can be under half the real one."]}, "run_times": {"this_property": ["r²SCAN single point, 2 runs (12 atoms): 11 s (36 k-points) and 17 s (108 k-points) on 4 vCPUs (Intel Xeon).", "r²SCAN single point with band energies (12 atoms, 64 k-points, bands at 62 k-points): 13 s on 16 vCPUs (Intel Xeon).", "r²SCAN single point with band energies, 2 runs (12 atoms, 64 k-points): 19 s (bands at 14 k-points) and 21 s (bands at 11 k-points) on 4 vCPUs (Intel Xeon).", "r²SCAN+SOC single point with band energies (12 atoms, 54 k-points, with a search for the band edges over many further k-points): 16 s on 16 vCPUs (Intel Xeon).", "Together these used 12 vCPU-minutes."]}}